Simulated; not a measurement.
{"title": "A matched pair for the selective deposition of Ru: Ru(EtCp)₂, with SiMe₃(NHSiMe₃) as the inhibitor, on TiN(100) and on Si₃N₄", "precursor": "Ru(EtCp)₂ [bis(ethylcyclopentadienyl)ruthenium]", "inhibitor": "SiMe₃(NHSiMe₃) [hexamethyldisilazane]", "co-reactant": "H₂ [hydrogen]", "series": ["Selective deposition: Ru(EtCp)₂ [bis(ethylcyclopentadienyl)ruthenium], after each inhibitor, on two surfaces. The first is bare TiN(100), and the second is amorphous Si₃N₄ with 4.3 NH₂ and 4.3 NH per nm²"], "method": "Plane-wave PAW DFT, on periodic slabs. Learned potentials quenched any glass and proposed the poses and paths, and r²SCAN+rVV10 refined the lowest, so it gives the structures, bond lengths and charges. The other functionals' energies are single points on those structures, with hybrids only where the slab has a gap. A lower pose or path may exist, and only a few sorts of first reaction were searched. On a layer those were up to three sorts at what is left of the surface, and one attack on the inhibitor.", "known_errors": "Such calculations failed our test of whether they predict a measured selectivity. A kinetic rule, which we fixed beforehand, turned their energies into a call of growth on one surface, on the other, or with no selectivity. It was right for 22 of 50 published cases (44%), where always saying “no selectivity” is right for 25. Of the 25 selective cases it got 6 and had 3 backwards, and it called 9 of the other 25 selective. Where all the functionals agreed it was right for 19 of 38. On 24 further cases it got 11, as does that same guess. This tests the slabs, the energies and that rule together, and says nothing of any one energy's accuracy. The simpler comparisons of rates that are given here weren't tested themselves, and neither they nor the methods' agreement should be read as a forecast of whether or where a film grows. Each surface is one small, ideal patch, which is taken to stay as it is. A rate is that of the most reactive site that was found, however scarce, so a face with few such sites can seem as reactive as one with many. Steps, grain boundaries, dirt, later reactions, the precursor's decomposition in the gas and the growth of nuclei are left out, so a ratio of first steps' rates isn't a film's selectivity. This method's transition states missed our check against measurements: r²SCAN+rVV10 put 18 of 19, mostly of small molecules on silicon and metals, lower against the gas than experiments do, and was off by 0.38 eV on average (76% of their mean size, or 3.7 decades in a rate at 250 °C), and rev-vdW-DF2 by 0.30 eV (59%). A second check judged r²SCAN+rVV10's mean errors by pass marks that we fixed beforehand. Its measurements are mostly of small molecules, and its desorptions mostly of weakly bound ones, near 200 K. The 55 free-energy barriers to desorption from metals were 22% off, mostly too high, which passes, but is no better than guessing one value for all (rev-vdW-DF2 was 30% off, mostly too low, and misses). Without Au and Ag r²SCAN+rVV10's error is 32%, which would miss. The 31 on bare oxides and graphite were 18% off, which passes (rev-vdW-DF2 was 29% off, and misses). The 20 prefactors of desorption were 1.5 decades off, mostly too high, which only just passes, but is no better than guessing one value for all. The 16 free-energy barriers to a first reaction on metals were 26% off, mostly too low, which misses (rev-vdW-DF2 was 26% off, mostly too low, and misses). The 14 free-energy barriers to a layer's decomposition on metals were 51% off, mostly too high, which misses, and is no better than guessing one value for all (rev-vdW-DF2 was 50% off, and misses). The worst was four times too high, in a perfect layer that left its fragments no free site, and 3 more layers gave no value. The 10 chances that a precursor reacts at a collision were 4.2 decades off, too high in 8, which misses, and is no better than guessing one value for all (rev-vdW-DF2 was 4.0 decades off, too high in 8, and misses). About half of those references are our estimates from the dose that saturates a face, whereas the calculation is for its best site. The 12 chances that H₂ or CH₄ reacts at a collision with a metal were 1.6 decades off, too high in 12, which passes (rev-vdW-DF2 was 1.0 decades off, too high in 10, and passes). The 43 full layers' densities were 27% off, which misses. On metals the outcome was right for 42 of 43 molecules that react on heating, and 18 of 27 that leave whole, which misses. Another 5 of its slowest cases hadn't ended. No rate was checked for a precursor of Mo, Ru or Hf, on a native oxide, or for any precursor on a layer. The Si₃N₄ slab isn't in its lowest form. The values here count from the slab as it was prepared, unless they say otherwise.", "definitions": "Energies are electronic ones, in eV, with no zero-point term. A binding energy, a top and a reaction energy count from the surface and the molecule apart, and are negative where they lie lower. A reaction's top is its highest saddle, or what stands in for one, and its products may lie higher still. Its barrier is that top above the whole molecule's bound state, as it's given. No barrier was searched between that state and the gas or a path's start, so the desorption barrier is taken as the binding's size. A reaction's values are those of the site where its path was followed, and its product may lie lower at another. A table of the fastest reaction's rates takes each method's own fastest at each temperature. But on a layer each reaction's way in from the gas was followed too, and gives the top where it's the harder step. A layer's loss counts from the intact layer, with any co-reactant apart. It's that of one of the better-held molecules, so a weaker one may go sooner, and the last ones later. A method that has no value for it is given r²SCAN+rVV10's in the fates. Those and the uptakes are a freshly dosed layer's, before any co-reactant. A star marks what is bound to the surface, and ·H a molecule or ligand that has taken up a hydrogen.", "rates": {"about": "Rates are by transition-state theory, from each named method's energies on r²SCAN+rVV10's structures, with a value for each temperature. The spread is the range of the methods' logarithms. rev-vdW-DF2 and optB88-vdW are close kin, so their agreement shows little. Gases are ideal, with their translation, rigid rotation, symmetry number and spin. Calculated vibrations are r²SCAN+rVV10's harmonic ones, of the whole molecule and of the surface's light atoms that it engages. A small imaginary one counts as real, and any under 50 cm⁻¹ is raised to that. Estimated vibrations come from a rule of ours, which turns a gas's rigid motions into soft vibrations and is fitted to calculated ones, so their prefactors are only typical ones. On 919 calculated states, most of them outside that fit, it misses the free energy's thermal part by 12% on average (about 13-fold in a rate at 280 °C), and by far more with bulky ligands, so it's shifted to match a like calculated state where there is one. For a bulky precursor that is bonded or reacting on an insulator's layer, that shift instead comes from fits of ours to how tightly its structure is held, made on about 4,000 calculated states. With each face left out in turn, they miss those states' thermal part by 5% on average (about threefold in a rate at 250 °C). They're less sure in the most crowded states, and at a top that is no saddle. On a conductor's layer the same fits are used, and are less sure, since they were made on insulators. They're corrected there by half of their mean miss on the clean face, for that precursor or else for others. Every site is taken to cover 0.2 nm², to match the calculated one, to ignore its neighbours and to trap each molecule that strikes it while it's empty. Desorption follows from that by detailed balance. “At once” marks a constant over kT/h, about 10¹³ s⁻¹, where this theory fails and no spread is given. A reaction's rate is how fast an unreacted site is converted for good, if that were its only reaction. A product can fall back until its by-product leaves, or until a further step uses it up, which is assumed to take a second. Only the time that a site spends unreacted is counted, so a rate can exceed that step's. A layer's group that leaves as a molecule counts as lost only once it's in the gas. An H atom that splits off an arriving molecule on a metal is assumed not to return. The rate includes the wait for a molecule, so it can't exceed the collisions, and methods that all reach that limit may still differ on the barrier. Tunnelling, other conformers and a weakly bound molecule's free gliding are left out, so the spread isn't the whole error. These are single steps on an ideal face, and not rates of growth.", "celsius": [150, 250, 350], "pressures_Pa": {"precursor": 10, "inhibitor": 100, "co-reactant": 100}}, "surfaces": {"TiN(100)": {"is": "bare TiN(100)", "work_function_eV": {"r²SCAN+rVV10": 2.79}}, "Si₃N₄": {"is": "amorphous Si₃N₄ with 4.3 NH₂ and 4.3 NH per nm²", "note": "This is one patch of 1.2 nm² of one glass, whose sites differ from each other and from other patches'. Its top has tetrahedra that share an edge, which may be unusually reactive.", "slab's_band_edges_from_the_vacuum_eV": {"r²SCAN+rVV10": {"highest_filled": -4.53, "lowest_empty": -0.76}, "HSE06-D3(BJ)": {"highest_filled": -5.15, "lowest_empty": -0.75}}}}, "precursor_on_the_clean_surfaces": {"TiN(100)": {"doubts": ["Some of these results are doubtful; see the notes after them."], "whole_molecule": {"held_by": "no bond or hydrogen bond, going by distances", "shortest_distances_Å": {"its C to the face's Ti": 2.78}, "bader_charge_of_the_bound_molecule_e": -0.08, "binding_energy_eV": {"r²SCAN+rVV10": -1.09, "rev-vdW-DF2": -0.86, "optB88-vdW": -1.1, "spread": "0.24 eV (22%)"}, "vibrations": "calculated", "desorption": {"log10_prefactor_per_second_at_250_C": 17.9, "log10_rate_constant_per_second": {"r²SCAN+rVV10": [5.9, 8.2, 9.8], "rev-vdW-DF2": [8.6, 10.4, 11.6], "optB88-vdW": [5.8, 8.2, 9.7], "spread": [2.8, 1.9]}}}, "fastest_reaction_by_r²SCAN+rVV10_at_250_C": {"equation": "Ru(EtCp)₂ → C₁₄H₁₇Ru* + H*, by C–H scission, on the face's metal atoms", "doubts": ["Some of these results are doubtful; see the notes after them."], "sort": "scission of one of its C–H bonds on the face's metal atoms", "lengths_at_its_top_Å": {"C–H, parting": 2.07}, "bader_charge_of_the_gas's_atoms_at_its_end_e": -1.14, "reaction_energy_eV": {"r²SCAN+rVV10": -0.68, "rev-vdW-DF2": -0.2}, "vibrations": "calculated", "log10_prefactor_per_second_at_250_C": 13.2, "notes_on_the_results": {"doubts": ["By r²SCAN+rVV10 at 250 °C its H could return within a second, so its rate holds only if that H is carried off.", "On its path the molecule comes near its periodic image, so the values include that contact.", "Its reaction energy is that of a lower form of the product, to which no way was calculated."]}}, "other_reactions": [{"equation": "Ru(EtCp)₂ → C₁₄H₁₇Ru* + H*, by C–H scission, with the H going to the face's N", "doubts": ["Some of these results are doubtful; see the notes after them."], "r²SCAN+rVV10": {"reaction_energy_eV": -0.38}, "notes_on_the_results": {"doubts": ["At 250 °C its product mostly falls back.", "On its path the molecule comes near its periodic image, so the values include that contact."]}}, {"equation": "Ru(EtCp)₂ → Ru(EtCp)* + EtCp*", "r²SCAN+rVV10": {"reaction_energy_eV": -1.98}}], "notes_on_the_results": {"doubts": ["The program warned of the electronic state or energy of the bound molecule (density in vacuum)."]}}, "Si₃N₄": {"doubts": ["Some of these results are doubtful; see the notes after them."], "whole_molecule": {"held_by": "no bond or hydrogen bond, going by distances", "shortest_distances_Å": {"its H to the face's Si": 2.65}, "bader_charge_of_the_bound_molecule_e": -0.01, "binding_energy_eV": {"r²SCAN+rVV10": -0.91, "rev-vdW-DF2": -0.8, "optB88-vdW": -1.08, "HSE06-D3(BJ)": -1.05, "ωB97M-V": -1.04, "spread": "0.28 eV (31%)"}, "vibrations": "calculated", "desorption": {"log10_prefactor_per_second_at_250_C": 17.6, "log10_rate_constant_per_second": {"r²SCAN+rVV10": [8.0, 9.8, 11.0], "rev-vdW-DF2": [9.3, 10.9, 12.0], "optB88-vdW": [6.0, 8.2, 9.7], "HSE06-D3(BJ)": [6.3, 8.5, 9.9], "ωB97M-V": [6.5, 8.6, 10.0], "spread": [3.3, 2.7, 2.3]}}}, "fastest_reaction_by_r²SCAN+rVV10_at_250_C": {"equation": "N–H* + Ru(EtCp)₂ → N–Ru(EtCp)* + EtCpH", "doubts": ["Some of these results are doubtful; see the notes after them."], "sort": "exchange of its EtCp with the face's N–H", "lengths_at_its_top_Å": {"N–H, parting": 1.43, "H–C, forming": 1.29, "Ru–N, forming": 2.11}, "reaction_energy_with_the_by_product_in_the_gas_eV": {"r²SCAN+rVV10": 1.74, "rev-vdW-DF2": 1.67, "optB88-vdW": 1.47, "HSE06-D3(BJ)": 1.69, "ωB97M-V": 1.82, "spread": "0.35 eV (20%)"}, "desorption_barrier_of_the_by_product_eV": {"r²SCAN+rVV10": 0.66, "rev-vdW-DF2": 0.56, "optB88-vdW": 0.74, "HSE06-D3(BJ)": 0.54, "ωB97M-V": 0.48, "spread": "0.26 eV (39%)"}, "vibrations": "calculated", "log10_prefactor_per_second_at_250_C": 12.3, "notes_on_the_results": {"doubts": ["A stretch of its way has no located saddle, and a higher one may lie there.", "A path with a saddle 0.18 eV lower was passed over, for its poorer product or its other stages."]}}, "notes_on_the_results": {"doubts": ["The bound molecule comes within 2.7 Å of its periodic image, so its energy includes that contact."]}}}, "inhibitor_on_the_clean_surfaces": {"TiN(100)": {"whole_molecule": {"held_by": "no bond or hydrogen bond, going by distances", "shortest_distances_Å": {"its H to the face's Ti": 2.36}, "bader_charge_of_the_bound_molecule_e": -0.1, "binding_energy_eV": {"r²SCAN+rVV10": -1.0, "rev-vdW-DF2": -0.77, "optB88-vdW": -0.99, "spread": "0.23 eV (23%)"}, "vibrations": "calculated", "desorption": {"log10_prefactor_per_second_at_250_C": 18.7, "log10_rate_constant_per_second": {"r²SCAN+rVV10": [7.8, 9.9], "rev-vdW-DF2": [10.5, 12.1, "at once"], "optB88-vdW": [7.9, 10.0, 11.4]}}}, "fastest_reaction_by_r²SCAN+rVV10_at_250_C": {"equation": "SiMe₃(NHSiMe₃) → hmds* + H*, by N–H scission, with the H going to the face's N", "doubts": ["Some of these results are doubtful; see the notes after them."], "sort": "scission of its N–H bond at the face's N", "lengths_at_its_top_Å": {"N–H, parting": 1.41, "H–N, forming": 1.29}, "bader_charge_of_the_gas's_atoms_at_its_end_e": -0.39, "vibrations": "calculated and estimated", "log10_prefactor_per_second_at_250_C": 11.4, "notes_on_the_results": {"doubts": ["By r²SCAN+rVV10 at 250 °C its H could return within a second, so its rate holds only if that H is carried off."]}}, "other_reactions": [{"equation": "SiMe₃(NHSiMe₃) → C₆H₁₈NSi₂* + H*, by C–H scission, with the H going to the face's N", "notes_on_the_results": {"doubts": ["At 250 °C its product mostly falls back."]}}, {"equation": "SiMe₃(NHSiMe₃) → SiMe₃* + NHSiMe₃*", "doubts": ["Some of these results are doubtful; see the notes after them."], "notes_on_the_results": {"doubts": ["On its path the molecule comes near its periodic image, so the values include that contact."]}}]}, "Si₃N₄": {"whole_molecule": {"held_by": "1 hydrogen bond between its N and the face's H and 1 hydrogen bond between its H and the face's N", "shortest_distances_Å": {"its N to the face's H": 2.26, "its H to the face's N": 2.38}, "bader_charge_of_the_bound_molecule_e": -0.01, "binding_energy_eV": {"r²SCAN+rVV10": -0.81, "rev-vdW-DF2": -0.74, "optB88-vdW": -1.0, "HSE06-D3(BJ)": -0.97, "ωB97M-V": -0.9, "spread": "0.26 eV (32%)"}, "vibrations": "calculated", "desorption": {"log10_prefactor_per_second_at_250_C": 18.2, "log10_rate_constant_per_second": {"r²SCAN+rVV10": [9.8, 11.4, 12.5], "rev-vdW-DF2": [10.6, 12.1, 13.1], "optB88-vdW": [7.6, 9.7, 11.0], "HSE06-D3(BJ)": [7.9, 9.9, 11.2], "ωB97M-V": [8.8, 10.6]}}}, "fastest_reaction_by_r²SCAN+rVV10_at_250_C": {"equation": "N–H* + SiMe₃(NHSiMe₃) → N–SiMe₃* + SiMe₃(NH₂)", "sort": "exchange of its NHSiMe₃ with the face's N–H", "lengths_at_its_top_Å": {"N–H, parting": 1.15, "H–N, forming": 1.46, "Si–N, forming": 1.92}, "desorption_barrier_of_the_by_product_eV": {"r²SCAN+rVV10": 0.8, "rev-vdW-DF2": 0.75, "optB88-vdW": 0.94, "HSE06-D3(BJ)": 0.93, "ωB97M-V": 0.84, "spread": "0.19 eV (24%)"}, "vibrations": "calculated", "log10_prefactor_per_second_at_250_C": 12.1}, "other_reactions": [{"equation": "SiMe₃(NHSiMe₃) → hmds* + H*, by N–H scission, opening one of the face's Si–N bonds", "doubts": ["Some of these results are doubtful; see the notes after them."], "notes_on_the_results": {"doubts": ["At 250 °C its product mostly falls back.", "One of its bonds parts where no saddle was located, so its saddle is that of another stage.", "Its reaction energy is that of a lower form of the product, to which no way was calculated."]}}]}}, "inhibitor_layers": {"TiN(100)": {"form": "a layer of Si₂C₆H₁₈N from SiMe₃(NHSiMe₃), held by N–Ti bonds (SiMe₃(NHSiMe₃) → Si₂C₆H₁₈N* + ½ H₂)", "doubts": ["Some of these results are doubtful; see the notes after them."], "molecules_in_the_cell": 3, "molecules_per_nm2": 1.7, "height_Å": 5.6, "bonds_to_the_face": {"N–Ti": {"for_each_molecule": 1.0, "mean_Å": 2.08}, "C–Ti": {"for_each_molecule": 0.7, "mean_Å": 2.66}}, "share_of_the_face_hidden_from_above": 0.83, "widest_opening_from_above_Å": 3.6, "widest_opening_with_one_missing_Å": 5.9, "energy_of_adding_the_first_eV": {"r²SCAN+rVV10": -1.01, "rev-vdW-DF2": -0.62, "optB88-vdW": -0.89, "spread": "0.39 eV (39%)"}, "loss_by_heat": {"equation": "C₆H₁₈NSi₂* → CH₃* + C₅H₁₅NSi₂*", "doubts": ["Only the scission of one of each molecule's Si–C bonds was searched. Its other bonds may part far sooner.", "Some of these results are doubtful; see the notes after them."], "reaction_energy_eV": {"r²SCAN+rVV10": 0.81, "rev-vdW-DF2": 0.9, "optB88-vdW": 0.92, "spread": "0.11 eV (14%)"}, "vibrations": "estimated", "log10_rate_of_crossing_its_top_per_molecule_per_second": {"r²SCAN+rVV10": [-5.6, -1.9, 0.5], "rev-vdW-DF2": [-5.6, -2.0, 0.5], "optB88-vdW": [-6.5, -2.7, -0.1], "spread": [0.9, 0.8, 0.6]}, "notes_on_the_results": {"doubts": ["By r²SCAN+rVV10 at 250 °C its product mostly falls back, so its rate of crossing is an upper limit on its decomposing by this path.", "Its top has no imaginary vibration among the atoms that were moved, so it's very flat, or needs more of the face to move.", "Its saddle is very loose, or another motion's.", "In C₆H₁₈NSi₂* → CH₃* + C₅H₁₅NSi₂* nothing was followed to the gas. Its products lie where the path ended, which may be far above their lowest places. So the molecule may decompose nearly as fast as it crosses that top."]}}, "loss_by_H₂": {"equation": "C₆H₁₈NSi₂* + H₂ → SiMe₃(NHSiMe₃) + H*", "reaction_energy_with_the_by_product_in_the_gas_eV": {"r²SCAN+rVV10": 1.52, "rev-vdW-DF2": 1.26, "optB88-vdW": 1.64, "spread": "0.38 eV (25%)"}, "vibrations": "calculated", "log10_rate_per_molecule_per_second": {"r²SCAN+rVV10": [-5.8, -2.3, -0.1], "rev-vdW-DF2": [-2.8, -0.3, 0.5], "optB88-vdW": [-7.3, -3.4, -0.9], "spread": [4.5, 3.1, 1.4]}}, "notes_on_the_results": {"doubts": ["The program warned of the cell with 1 molecule (density in vacuum).", "The program warned of the cell with 2 molecules (density in vacuum).", "The program warned of the cell with 3 molecules (density in vacuum).", "The program warned of the cell with 4 molecules (density in vacuum)."]}}, "Si₃N₄": {"no_layer": "No layer was built, since by r²SCAN+rVV10 the whole molecule leaves within a second even at 100 °C, and no reaction that was found would leave a lasting product within an hour at 1 kPa and up to 400 °C."}}, "precursor_on_a_full_layer": {"TiN(100)": {"note": "These take the layer as given, though r²SCAN+rVV10 doesn't show it to stay at 350 °C.", "cell": "1.78 nm², with 241 atoms in the slab and its layer, 2×2 k-points and a cutoff of 510 eV", "not_searched": ["The clean face's reaction Ru(EtCp)₂ → Ru(EtCp)* + EtCp* wasn't searched here.", "The clean face's reaction Ru(EtCp)₂ → C₁₄H₁₇Ru* + H*, by C–H scission, with the H going to the face's N wasn't searched here."], "whole_molecule": {"held_by": "no bond or hydrogen bond, going by distances", "shortest_distances_Å": {"its H to the face's Ti": 2.71}, "height_of_its_Ru_above_the_undisturbed_layer's_highest_heavy_atom_Å": 1.7, "bader_charge_of_the_bound_molecule_e": -0.01, "binding_energy_eV": {"r²SCAN+rVV10": -1.05, "rev-vdW-DF2": -0.89, "optB88-vdW": -1.25, "spread": "0.36 eV (34%)"}, "vibrations": "estimated", "desorption": {"log10_prefactor_per_second_at_250_C": 18.2, "log10_rate_constant_per_second": {"r²SCAN+rVV10": [7.1, 9.2, 10.7], "rev-vdW-DF2": [8.9, 10.7, 11.9], "optB88-vdW": [4.7, 7.3, 9.1], "spread": [4.2, 3.4, 2.8]}}}, "fastest_reaction_by_r²SCAN+rVV10_at_250_C": {"equation": "Ru(EtCp)₂ → C₁₄H₁₇Ru* + H*, by C–H scission, on the face's metal atoms", "doubts": ["Some of these results are doubtful; see the notes after them."], "sort": "scission of one of its C–H bonds on the face's metal atoms", "lengths_at_its_top_Å": {"C–H, parting": 1.66}, "vibrations": "estimated", "log10_prefactor_per_second_at_250_C": 11.7, "notes_on_the_results": {"doubts": ["By r²SCAN+rVV10 at 250 °C its H could return within a second, so its rate holds only if that H is carried off."]}}}}, "precursor_on_a_layer_with_one_molecule_missing": {"TiN(100)": {"note": "These take the layer as given, though r²SCAN+rVV10 doesn't show it to stay at 350 °C.", "cell": "1.78 nm², with 214 atoms in the slab and its layer, 2×2 k-points and a cutoff of 510 eV", "not_searched": ["The clean face's reaction Ru(EtCp)₂ → Ru(EtCp)* + EtCp* wasn't searched here."], "whole_molecule": {"held_by": "no bond or hydrogen bond, going by distances", "shortest_distances_Å": {"its C to the face's Ti": 2.87}, "height_of_its_Ru_above_the_undisturbed_layer's_highest_heavy_atom_Å": -0.3, "bader_charge_of_the_bound_molecule_e": -0.04, "binding_energy_eV": {"r²SCAN+rVV10": -1.33, "rev-vdW-DF2": -1.16, "optB88-vdW": -1.51, "spread": "0.35 eV (26%)"}, "vibrations": "estimated", "desorption": {"log10_prefactor_per_second_at_250_C": 18.2, "log10_rate_constant_per_second": {"r²SCAN+rVV10": [3.7, 6.5, 8.4], "rev-vdW-DF2": [5.8, 8.2, 9.8], "optB88-vdW": [1.6, 4.8, 7.0], "spread": [4.2, 3.4, 2.8]}}}}}, "comparison": {"about": "These are calculated steps on ideal slabs, and no forecast of whether or where a film grows, even where the methods agree. A rule that we built on such steps called 22 of 50 published cases of selective deposition rightly (44%), where always saying “no selectivity” gets 25. What follows comes from the same states as the rates above. The precursor's uptake is how often an empty site gains it for at least a second. Where the bound molecule stays that long, every collision is assumed to count, less any that a calculated saddle before that state turns back. Otherwise it's the collisions times the chance of its likeliest reaction that leaves its central atom there. It has a range where a product can fall back or carry that atom off, or where the whole molecule, if it ignored its neighbours, would fill most sites but leaves within a second, as the further step that uses that state up takes a second or no time. Where r²SCAN+rVV10 has a by-product leave within that second, its calculated exit is the further step, and gives no range. By our own criterion the inhibitor stays where a lone molecule takes the layer's form within 100 s at 100 Pa, and then can't return to the gas within a second. A form that loses an H to a metal, or an acidic one to a bare metallic nitride's N or a metal's adsorbed O (whose hop to the metal is assumed), stays instead unless it's over 0.2 eV uphill in free energy, with that H adsorbed or gone as H₂ at 0.1 Pa, and always where we lack the H's energy. The layer is then taken to be complete, unless heat removes one of its molecules, or takes one over the top of a scission on a metal (other than a β hydrogen's), within a second, which may only thin it, and the precursor then has no rate. Nor has it where a form that wouldn't last crosses such a top, or loses one of two fragments other than H, sooner than it returns to the gas. Otherwise, where no form stays the surface is taken to be clean, though a few molecules may still break there, and where only another form does, whose layer wasn't calculated, the precursor has no rate. A layer is full by our own cut-off on what a further molecule gains, and a missing molecule's site is as it was before the inhibitor came. Further bonds, cross-links and reactions of a molecule's leftover ligands are left out, and only a few sorts of loss were searched. A form that has given off a by-product is assumed not to return, though on a hydroxylated oxide it might, by taking a neighbouring OH's proton.", "the_inhibitor's_fate": {"TiN(100)": {"note": "These leave out a possible way of decomposing, which wasn't searched.", "r²SCAN+rVV10": ["stays", "stays", "thins or decomposes"], "rev-vdW-DF2": ["reacts too slowly to stay", "reacts too slowly to stay", "doesn't stay"], "optB88-vdW": ["stays", "stays", "stays"]}, "Si₃N₄": {"r²SCAN+rVV10": ["reacts too slowly to stay", "reacts too slowly to stay", "reacts too slowly to stay"], "rev-vdW-DF2": ["reacts too slowly to stay", "reacts too slowly to stay", "reacts too slowly to stay"], "optB88-vdW": ["reacts too slowly to stay", "reacts too slowly to stay", "reacts too slowly to stay"], "HSE06-D3(BJ)": ["reacts too slowly to stay", "reacts too slowly to stay", "reacts too slowly to stay"], "ωB97M-V": ["reacts too slowly to stay", "reacts too slowly to stay", "reacts too slowly to stay"]}}, "log10_of_the_precursor's_uptake_on_TiN(100)_over_that_on_Si₃N₄": {"without the inhibitor": {"r²SCAN+rVV10": ["16.6 to 21.8", "13.5 to 17.7", "11.4 to 15.0"], "rev-vdW-DF2": ["14.8 to 18.7", "12.1 to 15.2", "10.2 to 12.9"], "optB88-vdW": ["14.2 to 17.1", "11.6 to 13.9", "9.8 to 11.8"], "spread": [4.7, 3.2]}}, "at_250_C": {"the inhibitor": "By r²SCAN+rVV10, on TiN(100) the inhibitor stays, and on Si₃N₄ it reacts too slowly to stay. On TiN(100) the layer's form lasts only if the H that it loses is carried off. On TiN(100) heat breaks up a better-held molecule of the layer in very roughly 10^2 s (C₆H₁₈NSi₂* → CH₃* + C₅H₁₅NSi₂*, +0.8 eV), though its fragments may rejoin. What that leaves can differ from the calculated gap. On TiN(100) H₂ removes a better-held molecule of the layer in about 10^2 s (C₆H₁₈NSi₂* + H₂ → SiMe₃(NHSiMe₃) + H*, +1.5 eV). What that leaves can differ from the calculated gap. On TiN(100) the layer may decompose far sooner than calculated, by a scission that wasn't searched. By rev-vdW-DF2, on TiN(100) it reacts too slowly to stay.", "without the inhibitor": "By r²SCAN+rVV10, on TiN(100) the precursor is taken up by reacting (Ru(EtCp)₂ → C₁₄H₁₇Ru* + H*, by C–H scission, on the face's metal atoms), at about 10^-3 s⁻¹, or at about 10^1 s⁻¹ if the product of another path (Ru(EtCp)₂ → C₁₄H₁₇Ru* + H*, by C–H scission, with the H going to the face's N), which can fall back, is used up at once. On TiN(100) that holds only if the H that it loses doesn't return. On Si₃N₄ the precursor is taken up by reacting (N–H* + Ru(EtCp)₂ → N–Ru(EtCp)* + EtCpH), at under 10^-10 s⁻¹. On Si₃N₄ part of that reaction's way has no calculated top, so the rate may be too high. On Si₃N₄ that reaction may have an easier way than the one that is given, so the rate may be too low. Its calculated uptake is at least tenfold faster on TiN(100) by all 3 methods."}}, "run_times": {"about": "Measured hours of all the calculations that this pair draws on, most of which other records share. A card is a GPU.", "programs": ["dft", "dft", "PET-MAD-S 1.6.0", "simple-dftd3 1.7"], "r²SCAN+rVV10": {"core_hours": 1714.73, "card_hours": 0.33}, "rev-vdW-DF2": {"core_hours": 137.88}, "optB88-vdW": {"core_hours": 167.4}, "HSE06-D3(BJ)": {"core_hours": 0.14, "card_hours": 0.07}, "ωB97M-V": {"core_hours": 0.41, "card_hours": 0.12}, "searches, and other runs": {"core_hours": 715.94, "card_hours": 0.23}}}